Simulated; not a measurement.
{"formula": "HfTiMoRh", "space_group": "F-43m", "property": "orbital make-up of the electronic states", "method": {"name": "r²SCAN, with Löwdin's projections of the states", "program": "our DFT code", "known_error": "In our tests on 61 crystals, our DFT code and VASP agreed within 0.05 eV on a centre and 1 point on a share nine times in ten, but another choice of orbitals often changes a share by 10 to 60% of itself, and typically moves a centre by 0.1 eV, or by 0.3 for an early metal's d and 0.7 for a metal's p."}, "notes": ["Our DFT code projects the states on free atoms' orbitals, made orthogonal by Löwdin's method, and our own script averages over energy, so counts and shares are approximate.", "A shell's centre is the mean energy of the middle 80% of its filled states, over all its element's atoms, and its marks are the means around their 10% and 90% points. Its count includes its share of the bonds, so a formally empty shell has one too.", "Energies are from the Fermi level, and states are counted down to −12 eV, or −17 for Hf 5d, Ti 3d and Mo 4d. A shell may have gaps between its marks, so its centre is a mean and needn't be a level. Weight in a distant band can pull a mark far out, and the centre too.", "Densities of states are of both spins, and are converged to about 5%, except beside narrow peaks and in dips. Those at the Fermi level are averaged over about 0.1 eV, so beside a steep edge they take in its tail.", "The rest of the states lies in shells that aren't named, such as most elements' outer s, or in no orbital, as between the atoms. Most metals' empty p shells aren't projected on, so their neighbours' counts and shares take in part of that weight.", "These states are calculated without spin–orbit coupling, which would split Hf 5d."], "structure": {"cell": {"a": 6.379}, "sites": [["Hf", "4a", 0, 0, 0], ["Ti", "4b", 0.5, 0.5, 0.5], ["Mo", "4c", 0.25, 0.25, 0.25], ["Rh", "4d", 0.75, 0.75, 0.75]], "relaxed_in": "r²SCAN", "starting_structure": "a calculated one from the Alexandria database"}, "values": {"filled_shells": {"Hf 5d": {"electrons_per_atom": 3.0, "centre_eV": -2.2, "lower_mark_eV": -4.0, "upper_mark_eV": -0.5}, "Ti 3d": {"electrons_per_atom": 2.7, "centre_eV": -1.63, "lower_mark_eV": -3.7, "upper_mark_eV": -0.4}, "Mo 4d": {"electrons_per_atom": 5.6, "centre_eV": -1.36, "lower_mark_eV": -3.7, "upper_mark_eV": -0.3}, "Rh 4d": {"electrons_per_atom": 8.2, "centre_eV": -2.99, "lower_mark_eV": -4.0, "upper_mark_eV": -1.2}}, "states_at_the_fermi_level_per_eV_per_atom": 0.77, "mean_states_per_eV_per_atom_in_ranges_from_the_fermi_level": {"−1.5 to 0 eV": 1.39, "−0.3 to 0 eV": 1.1, "0 to 0.3 eV": 0.49, "0 to 1.5 eV": 0.58}, "shares_at_the_fermi_level_percent": {"Mo 4d": 34, "Ti 3d": 22, "Rh 4d": 13, "Hf 5d": 13, "the rest": 17}, "states_at_the_fermi_level_per_eV_per_atom_of_its_element": {"Hf 5d": 0.41, "Ti 3d": 0.69, "Mo 4d": 1.06, "Rh 4d": 0.41}}, "ground_state": {"method": "r²SCAN", "program": "our DFT code", "energy_above_hull_meV_per_atom": 55, "magnetic_order": "none"}, "notes_on_the_results": {"notes": ["Within 1.5 eV of the Fermi level the density of states, per eV and atom and averaged over about 0.1 eV, is highest (2.06) at −0.80 eV. It stays above half of that from −1.23 to −0.08 eV. Within 1.5 eV of the Fermi level it is lowest (0.16) at +0.50 eV."]}, "run_times": {"this_property": ["Our DFT code, r²SCAN single point with density of states (4 atoms, 10×10×10 k-mesh, 18×18×18 k-mesh for the density of states): 46 s on 4 vCPUs (Intel Xeon)."]}}